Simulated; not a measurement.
{"formula": "PbCu2(SeO3)3", "space_group": "P-1", "property": "band gap", "method": {"name": "HSE06, without phonons or spin–orbit coupling, but for the values that name the coupling", "program": "dft", "known_error": "In our tests on nine magnetic oxides of copper, HSE06's gap was always wider than the measured one, by 1.4 eV on average."}, "notes": ["Excitations within a partly filled d shell can absorb light far below this gap.", "That is with the moments along c, and is only an estimate, since a magnet's band edges may be other states in the two methods.", "Coordinates of k are in the reciprocal axes of the conventional cell.", "The remaining notes are on the crystal's structure and ground state.", "r²SCAN can choose the wrong magnetic order, or give one to a crystal that really has none."], "structure": {"cell": {"a": 7.818, "b": 9.213, "c": 12.584, "alpha": 82.52, "beta": 73.04, "gamma": 89.8}, "sites": [["Pb", "2i", 0.0547, 0.1399, 0.3428], ["Pb", "2i", 0.1229, 0.6564, 0.3476], ["Cu", "2i", 0.1662, 0.24, 0.0137], ["Cu", "2i", 0.2244, 0.8319, 0.9619], ["Cu", "2i", 0.3779, 0.8311, 0.6969], ["Cu", "2i", 0.4427, 0.4396, 0.7032], ["Se", "2i", 0.0837, 0.5514, 0.8264], ["Se", "2i", 0.1268, 0.1071, 0.8037], ["Se", "2i", 0.3236, 0.3711, 0.4942], ["Se", "2i", 0.3629, 0.9048, 0.4462], ["Se", "2i", 0.4327, 0.8779, 0.1291], ["Se", "2i", 0.4471, 0.3697, 0.1291], ["O", "2i", 0.0151, 0.1673, 0.9297], ["O", "2i", 0.0386, 0.8962, 0.258], ["O", "2i", 0.0423, 0.6422, 0.9394], ["O", "2i", 0.1209, 0.3439, 0.4757], ["O", "2i", 0.132, 0.9224, 0.8399], ["O", "2i", 0.1519, 0.858, 0.4474], ["O", "2i", 0.1804, 0.6857, 0.7149], ["O", "2i", 0.249, 0.2794, 0.1405], ["O", "2i", 0.2595, 0.3808, 0.6351], ["O", "2i", 0.265, 0.4571, 0.8436], ["O", "2i", 0.3004, 0.9518, 0.5815], ["O", "2i", 0.3459, 0.1058, 0.9499], ["O", "2i", 0.3437, 0.752, 0.0688], ["O", "2i", 0.3671, 0.5558, 0.4394], ["O", "2i", 0.3825, 0.0737, 0.3671], ["O", "2i", 0.3865, 0.4322, 0.2547], ["O", "2i", 0.4259, 0.7769, 0.8393], ["O", "2i", 0.4366, 0.771, 0.2488]], "relaxed_in": "r²SCAN", "starting_structure": "a calculated one from the Materials Project"}, "values": {"band_gap_eV": 3.36, "gap_type": "indirect", "valence_top_at": "Γ", "conduction_bottom_at": "zone-boundary point k = (0.5, −0.5, 0)", "least_direct_gap_eV": 3.42, "least_direct_gap_at": "Γ", "band_gap_with_spin_orbit_eV": 3.34, "sizes_of_the_largest_moments_within_atomic_spheres_μB": {"Cu": 0.76}}, "ground_state": {"method": "r²SCAN", "program": "dft", "energy_above_hull_meV_per_atom": 0, "band_gap_eV": 1.35, "band_gap_with_spin_orbit_eV": 1.33, "magnetic_order": "antiferromagnetic"}, "notes_on_the_results": {"notes": ["The gap with spin–orbit coupling is HSE06's, less the 0.02 eV that the coupling takes from the gap in r²SCAN on this structure."]}, "run_times": {"this_property": ["HSE06 single point with band energies (60 atoms, 6 k-points, bands at 1 k-point, spin-polarised): 1.9 min on 32 vCPUs (Intel Xeon)."]}}